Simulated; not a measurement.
{"formula": "TiCoCu", "space_group": "I4mm", "property": "magnetocrystalline anisotropy and orbital moments", "method": {"name": "r²SCAN with spin–orbit coupling, in the projected form, by second variation, summed by tetrahedra", "program": "dft", "known_error": "On 20 ferromagnetic metals in our tests, given their measured structures and orders, it had the measured easy direction for 16 and the anisotropy constant within a factor of two for 10, but another order can reverse its sign. r²SCAN has no unique form for spins that can tilt. On 60 random magnets with small cells, in the DFT code but with smearing, older PAW data and coarser k-meshes, the spin–orbit part in its multicollinear form, which we trust less, differed from the projected form's by a median of 21%, and had the other sign for 6. In the projected form, second variation came within 10% of self-consistent runs for 56 of the 58 of those that had both."}, "notes": ["The anisotropy is for 0 K, and includes the dipolar energy. We haven't tested the orbital moments against measurements.", "The remaining notes are on the crystal's structure and ground state.", "r²SCAN puts the magnetic metals Cr, Fe and Co too low in energy beside many of their compounds, so one that has been made can seem unstable, most of all where that element is among its competing phases.", "r²SCAN can give a metal moments that are too large, or that the real one lacks, and can choose the wrong order."], "values": {"anisotropy_constant_MJ_per_m3": -0.7, "anisotropy_energy_meV_per_magnetic_atom": -0.17, "easy_plane_at_right_angles_to": "c", "direction_is_clear_of_the_k_point_error": true, "field_that_turns_it_out_of_the_plane_T": 7.8, "spin_magnetisation_T": 0.22, "orbital_moments_μB": {"spins along c": {"Ti": -0.007, "Co": 0.05}, "spins along a": {"Ti": -0.009, "Co": 0.053}}}, "structure": {"cell": {"a": 3.064, "c": 8.133}, "sites": [["Ti", "2a", 0, 0, 0], ["Co", "2a", 0, 0, 0.344], ["Cu", "2a", 0, 0, 0.6776]], "relaxed_in": "r²SCAN", "starting_structure": "a guess, made by putting other elements into another crystal's structure, and relaxing or resizing it with learned potentials"}, "ground_state": {"method": "r²SCAN", "program": "dft", "energy_above_hull_meV_per_atom": 100, "magnetic_order": "ferromagnetic"}, "notes_on_the_results": {"notes": ["Spin–orbit coupling is added to the collinear state by second variation. In r²SCAN the spin moments within atomic spheres are Ti −0.33, Co 1.32, Cu −0.04 μB. The magnetic atoms are taken to be those of Co.", "The spins lie in the plane at right angles to c. Along c they cost 0.166 meV per magnetic atom more, so K = −0.70 MJ/m³, to within about 0.09 from the k-points and how they are summed.", "In meV per magnetic atom, the energy along a less that along c is made of −0.115 from spin–orbit coupling in second variation with smearing, −0.043 from removing the smearing and −0.007 from the dipolar fields between the atoms (without a sample's shape). Half the change in each element's spin–orbit energy is Ti +0.006, Co −0.108, Cu −0.011. That splits what two elements cause together equally between them, and would add up to the first part if second order were exact.", "Orbital moments are means over a site's atoms, projected on orthogonalised (Löwdin) atomic orbitals, in second variation, and positive where parallel to the atom's spin.", "As a magnet it has no easy axis, and so no magnetic hardness.", "The dipolar part is summed over the spin density of the run without spin–orbit coupling. It leaves out each atom's field on itself, taking an atom to be all the points that lie nearest to it.", "In its projected form, r²SCAN sees the spin density only along the direction that is being tested, so a tilt of the spins away from that direction has no exchange field.", "The finest k-mesh has 30,375 points. The directions' energies are summed on it by tetrahedra, which have no smearing but converge more slowly with the k-mesh. The density, the spin and orbital moments and the elements' shares have a Gaussian smearing of 0.1 eV. The PAW data and the cutoff, of 561 eV, are the defaults of the DFT code.", "The remaining notes are on the crystal's structure and ground state.", "Another structure of this formula, one from Alexandria in space group Cmcm, lies 36 meV per atom below the crystal."]}, "run_times": {"this_property": ["r²SCAN single point (3 atoms, 1,125 k-points, spin-polarised): 17 s on 4 vCPUs (Intel Xeon).", "NumPy and SciPy, dipolar sum over the spin density: 1 s on 4 vCPUs (Intel Xeon).", "r²SCAN single point with force-theorem magnetic anisotropy, continued from the converged state, 2 runs (3 atoms, 1,125 k-points, spin-polarised): 1.9 min (9,000-point k-mesh for the non-self-consistent bands) and 3.9 min (30,375-point k-mesh for the non-self-consistent bands) on 4 vCPUs (Intel Xeon).", "Together these used 24 vCPU-minutes."]}}